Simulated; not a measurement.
{"formula": "CeUVO6", "space_group": "P-31c", "property": "electric field gradients and quadrupole couplings", "method": {"name": "r²SCAN+U (U = 1 eV on Ce, 1 eV on uranium and 1 eV on V)", "program": "dft", "known_error": "In our tests on 74 crystals, none a known magnet or with a U, 83 quadrupole couplings lay typically 10% from the measured ones, but small ones can be far off, and in four salts with nearly degenerate d orbitals Fe's Mössbauer splittings were mostly 1.6 to 3 times too large."}, "notes": ["The gradients are for atoms at rest. Vzz is the tensor's principal value of largest size. A coupling is the size of eQVzz/h, for the isotope's tabulated quadrupole moment Q (Stone, IAEA, INDC(NDS)-0833, 2021).", "Spin–orbit coupling is left out, which can move the gradients at and beside Ce and U. In our tests it moved some heavy elements' by next to nothing, and Bi's in Bi₂Se₃ by over half.", "The gradients are those of the magnetic state, whose order, uneven filling of the orbitals or slight distortion can give a site a gradient or an asymmetry that the structure's symmetry forbids. Where it makes a site's atoms differ, the largest is given. An NQR line leaves out the hyperfine field of that order, which would split it.", "The remaining notes are on the crystal's structure and ground state.", "The ground state's two gaps alone don't show whether spin–orbit coupling has inverted the bands.", "In our tests on oxides, the gap in r²SCAN with a U missed measured ones by 0.5 eV on average, and was about as often too wide as too narrow.", "r²SCAN+U can choose the wrong magnetic order, or give one to a crystal that really has none."], "caution": "The crystal's structure or ground state is in some doubt; see the notes after the results.", "values": {"sites": {"Ce": {"Vzz_1e21_V_per_m2": null}, "U": {"Vzz_1e21_V_per_m2": null}, "V": {"Vzz_1e21_V_per_m2": 7.28, "asymmetry": 0.0, "Vzz_axis": "along c", "isotope": "51V", "quadrupole_coupling_size_MHz": 9.16, "highest_NQR_line_MHz": 1.96}, "O": {"Vzz_1e21_V_per_m2": -2.39, "asymmetry": 0.68, "isotope": "17O", "quadrupole_coupling_size_MHz": 1.48, "highest_NQR_line_MHz": 0.412}}}, "structure": {"cell": {"a": 5.404, "c": 10.215}, "sites": [["Ce", "2b", 0, 0, 0], ["U", "2c", "1/3", "2/3", 0.25], ["V", "2d", "2/3", "1/3", 0.25], ["O", "12i", 0.0094, 0.3628, 0.6428]], "relaxed_in": "r²SCAN+U (U = 1 eV on Ce, 1 eV on uranium and 1 eV on V)", "starting_structure": "a calculated one from the Alexandria database"}, "ground_state": {"method": "r²SCAN+U", "program": "dft", "energy_above_hull_meV_per_atom": 147, "magnetic_order": "ferromagnetic"}, "notes_on_the_results": {"notes": ["In 10²¹ V/m², Vzz comes out as −5.23 (asymmetry 0.00) at Ce and +38.2 (asymmetry 0.00) at U. That isn't given as a value, since the f shell may be partly filled, and this calculation can't be relied on for which of its orbitals are filled.", "By Löwdin's projections, V's d orbitals hold 3.23 electrons, and dxy + dx²−y² − (dxz + dyz)/2 − dz² is +0.48, with z along the axis of Vzz. These counts move charge from anions to cations, so they compare only between sites with like neighbours, and to about 0.03 electron. A positive imbalance makes Vzz more positive, but uneven p orbitals, which aren't counted, often outweigh it.", "The remaining notes are on the crystal's structure and ground state.", "The electrons with a U may settle in several states, and this is the lowest that a search found in this cell."]}, "run_times": {"this_property": ["r²SCAN+U single point with electric field gradients (18 atoms, 196 k-points, spin-polarised): 29 s on 16 vCPUs (Intel Xeon).", "r²SCAN+U single point (18 atoms, 196 k-points, spin-polarised): 41 s on 16 vCPUs (Intel Xeon).", "Together these used 19 vCPU-minutes."]}}